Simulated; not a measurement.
{"formula": "CsO2", "space_group": "I4/mmm", "property": "relaxed structure and ground state", "method": {"name": "LAK", "program": "VASP 6.6.1", "in_general": "The crystal is relaxed with density functional theory in VASP, a plane-wave PAW code, using LAK, a meta-GGA functional, with spin. DFT starts from a learned potential's guess (PET-MAD or PET-OMat) where that lies near the starting structure, and from the starting structure too where the guess goes far. A few collinear magnetic orders are tried wherever a moment survives, and the relaxation keeps the starting symmetry unless such an order lowers it. All this is at 0 K, for perfectly ordered crystals, without zero-point energy, spin–orbit coupling, a Hubbard U or long-range dispersion forces. VASP gives the energies, forces and stresses, and our own optimiser moves the atoms and the cell, with the stress corrected for the finite cutoff.", "caveats": ["The ground state's runs didn't search the filling of the open d or f shell, so a state of lower energy, perhaps with a gap, may have been missed."]}, "caution": "Some of these results are doubtful; see the notes after them.", "structure": {"cell": {"a": 4.381, "c": 7.298}, "sites": [["Cs", "2a", 0, 0, 0], ["O", "4e", 0, 0, 0.4085]], "relaxed_in": "LAK", "starting_structure": "a calculated one from the Materials Project", "before_relaxation": {"space_group": "I4/mmm", "cell": {"a": 4.366, "c": 7.254}, "sites": [["Cs", "2a", 0, 0, 0], ["O", "4e", 0, 0, 0.4077]]}}, "values": {"volume_Å3_per_atom": 23.35, "density_g_per_cm3": 3.91, "formation_energy_eV_per_atom": -0.985, "band_gap_eV": 0.0, "magnetic_order": "ferromagnetic", "net_spin_moment_μB_per_formula_unit": 1.0, "largest_atomic_spin_moment_μB": 0.33}, "notes_on_the_results": {"notes": ["Relaxed CsO₂: space group I4/mmm, 3 atoms in the primitive cell, 23.35 Å³ per atom, 3.91 g/cm³", "Neighbours: Cs has 10 O (2 at 2.98 and 8 at 3.17 Å). O has 1 O at 1.34 Å and 5 Cs (1 at 2.98 and 4 at 3.17 Å).", "Formation energy: −0.985 eV per atom, from bcc Cs (space group Im-3m) and O₂ molecules.", "Magnetism: undecided, since the lowest states are too close to rank with confidence. One has opposed spins and no net moment, and the results here are for another, which is ferromagnetic, with a net moment of 1.00 μB per formula unit (μ₀M = 0.166 T). The moments within atomic spheres, whose radii are about 0.4 of each atom's shortest bond and so grow with it, are O 0.33 μB.", "This is the lowest state found from six collinear starts. On the structure to which parallel spins first relaxed, rougher runs with fewer k-points give the states these energies in meV per O, by the share of O–O pairs that are opposed: parallel, 0; half at 3.84 Å, all at 4.37 Å and all at 7.34 Å, +1.2; half at 3.84 Å, half at 4.37 Å and half at 7.34 Å, +21; all at 3.84 Å, none at 4.37 Å and none at 7.34 Å, +53. With each relaxed and with the full k-points, the best other state lies 3.3 meV per O higher. The list leaves out further states, from +77 up.", "Parallel spins gain 12.5 meV per O by a distortion that changes the crystal's symmetry, to which an opposed order led, and the comparison allows for that.", "That distortion strains the crystal by up to 1.4%, which is averaged out in the structure above.", "Band gap (LAK): none, so it is a metal. The density of states at the Fermi level, averaged over about 0.1 eV, is 0.57 per eV per atom. Its spin polarisation is 100%, in favour of the minority spin. It is a half-metal: the majority spin has a gap of 4.27 eV, with the Fermi level 0.78 eV above the gap's lower edge. But its O₂ or O₃ groups have unpaired electrons, which LAK spreads into a band. The superoxides of K, Rb and Cs are really insulators (Kováčik et al., 2012, arXiv:1206.1423), and this crystal may well be one too."]}, "run_times": {"this_calculation": ["VASP, LAK single point, 10 runs: from 26 s (3 atoms, 200 k-points, light settings) to 6.0 min (6 atoms, 320 k-points, spin-polarised) on 4 vCPUs, summing to 18 min.", "VASP, LAK single point, 3 runs (spin-polarised): from 2.6 min (3 atoms, 12×12×12 k-mesh) to 18 min (12 atoms, 128 k-points, light settings) on 16 vCPUs (Intel Xeon), summing to 23 min.", "The learned potential PET-OMat, finite-difference Hessian to precondition DFT's relaxation, 4 runs: from 11 s to 12 s (both of those: 3 atoms) on 4 vCPUs (AMD EPYC), summing to 45 s.", "VASP, LAK relaxation (3 atoms, 7×7×7 k-mesh, spin-polarised, 3 steps): 3.4 min on 4 vCPUs (AMD EPYC).", "VASP, LAK relaxation, 3 runs (spin-polarised): from 2.2 min (6 atoms, 144 k-points, 3 steps) to 4.2 min (6 atoms, 150 k-points, 4 steps) on 16 vCPUs, summing to 9.5 min.", "VASP, LAK single point with band energies (3 atoms, 12×12×12 k-mesh, bands at 284 k-points, spin-polarised): 6.1 min on 16 vCPUs (Intel Xeon).", "Together these used 12 vCPU-hours."]}}